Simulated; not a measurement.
{"formula": "VAs", "space_group": "Cmcm", "property": "electric field gradients and quadrupole couplings", "method": {"name": "r²SCAN", "program": "dft", "known_error": "In our tests on 74 crystals, none a known magnet or with a U, 83 quadrupole couplings lay typically 10% from the measured ones, but small ones can be far off, and in four salts with nearly degenerate d orbitals Fe's Mössbauer splittings were mostly 1.6 to 3 times too large."}, "notes": ["The gradients are for atoms at rest. Vzz is the tensor's principal value of largest size. A coupling is the size of eQVzz/h, for the isotope's tabulated quadrupole moment Q (Stone, IAEA, INDC(NDS)-0833, 2021).", "The gradients are those of the magnetic state, whose order, uneven filling of the orbitals or slight distortion can give a site a gradient or an asymmetry that the structure's symmetry forbids. Where it makes a site's atoms differ, the largest is given. An NQR line leaves out the hyperfine field of that order, which would split it.", "The remaining notes are on the crystal's structure and ground state.", "A non-collinear magnetic order, of which none was calculated, may be lower.", "r²SCAN can give a metal moments that are too large, or that the real one lacks, and can choose the wrong order.", "r²SCAN's large moments on V made several metals' volumes over 5% too large in our tests."], "caution": "Some of these results are doubtful; see the notes after them.", "values": {"sites": {"V": {"Vzz_1e21_V_per_m2": 1.58, "asymmetry": 1.0, "isotope": "51V", "quadrupole_coupling_size_MHz": 1.98, "highest_NQR_line_MHz": 0.379}, "As": {"Vzz_1e21_V_per_m2": 1.34, "asymmetry": 0.02, "Vzz_axis": "along a", "isotope": "75As", "quadrupole_coupling_size_MHz": 10.1, "highest_NQR_line_MHz": 5.05}}}, "structure": {"cell": {"a": 3.453, "b": 6.127, "c": 6.186}, "sites": [["V", "4a", 0, 0, 0], ["As", "4c", 0, 0.3328, 0.25]], "relaxed_in": "r²SCAN", "starting_structure": "a calculated one from the Materials Project"}, "ground_state": {"method": "r²SCAN", "program": "dft", "energy_above_hull_meV_per_atom": 0, "magnetic_order": "antiferromagnetic"}, "notes_on_the_results": {"notes": ["By Löwdin's projections, As's p orbital along the axis of Vzz holds 1.27 electrons, and the two across it 1.31 each on average. These counts move charge from anions to cations, so they compare only between sites with like neighbours, and to about 0.03 electron. So small an imbalance says little about the gradient.", "At V, a coarser mesh of k-points may change the gradient by up to a quarter, or by 0.04 × 10²¹ V/m² where it is small.", "Where the asymmetry is near 1, Vzz's sign and axis say little.", "The remaining notes are on the crystal's structure and ground state.", "The crystal's relaxation moved far from the starting structure.", "The crystal's relaxation began in space group Pnma with 8 atoms in the primitive cell, and ended within 0.03 Å of the higher symmetry of space group Cmcm."]}, "run_times": {"this_property": ["r²SCAN single point with electric field gradients, 2 runs (8 atoms, spin-polarised): 27 s (1,408 k-points) and 68 s (3,000 k-points) on 16 vCPUs (AMD EPYC).", "r²SCAN single point (8 atoms, 648 k-points, spin-polarised): 28 s on 16 vCPUs (AMD EPYC).", "Together these used 33 vCPU-minutes."]}}